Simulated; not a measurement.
{"formula": "Ca2NiPtO6", "space_group": "C2/m", "property": "magnetic moments under pressure", "method": {"name": "r²SCAN+U (U = 2.4 eV on Ni), from cells of slightly less and more volume with the shape and atoms relaxed, at 0 K", "program": "dft", "known_error": "In our tests of r²SCAN on three strongly magnetic metals, the net moment's fall with pressure was within 12% of the measured one in two of them, but three times too small in YFe₂, and in 29 crystals whose d ln m/d ln V was 1 or more, another meta-GGA found no magnetic order in half, and typically differed by a factor of two in the rest."}, "notes": ["The values leave out spin–orbit coupling.", "The remaining notes are on the crystal's structure and ground state.", "The magnetic orders were compared without spin–orbit coupling, which is strong on Pt, and can change which is lowest.", "r²SCAN+U can choose the wrong magnetic order, or give one to a crystal that really has none."], "caution": "The crystal's structure or ground state is in some doubt; see the notes after the results.", "values": {"log_moment_slope_with_log_volume": 1.16, "hydrostatic_bulk_modulus_GPa": 138}, "structure": {"cell": {"a": 9.423, "b": 5.394, "c": 5.513, "beta": 125.31}, "sites": [["Ca", "4i", 0.2505, 0, 0.7349], ["Ni", "2a", 0, 0, 0], ["Pt", "2d", 0, 0.5, 0.5], ["O", "4i", 0.257, 0, 0.1548], ["O", "8j", 0.059, 0.2506, 0.3142]], "relaxed_in": "r²SCAN+U (U = 2.4 eV on Ni)", "starting_structure": "a calculated one from the Alexandria database"}, "ground_state": {"method": "r²SCAN+U", "program": "dft", "energy_above_hull_meV_per_atom": 91, "magnetic_order": "ferrimagnetic"}, "notes_on_the_results": {"notes": ["With 2% less and more volume (steps of 0.02 in ln V), and the shape and atoms relaxed, in the same magnetic order, the pressure changes by +2.84 and −2.67 GPa, which is a bulk modulus of 138 GPa. Each 1% of volume changes a by 0.26%, b by 0.46% and c by 0.20%, and the angles too.", "The integral of the spin density's size, which is 0.33 μB per atom, changes by −2.60% when squeezed and by +2.04% when stretched, so d ln m/d ln V is 1.16.", "The remaining notes are on the crystal's structure and ground state.", "Another structure of this formula, one from Alexandria in space group P2_1/c, lies 32 meV per atom below the crystal.", "The crystal comes out as a metal with its U, which suits insulators: a U favours moments, and an order of charges or orbitals that would open a gap can be missed.", "Spin–orbit coupling takes the ground state's density of states at the Fermi level from 0.44 to 0.31 per eV per atom."]}, "run_times": {"this_property": ["r²SCAN+U relaxation in a fixed cell, 9 runs (10 atoms, 9×9×9 k-mesh, spin-polarised): from 24 s (2 steps) to 54 s (3 steps) on 16 vCPUs (AMD EPYC), summing to 5.8 min."]}}